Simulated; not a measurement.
{"formula": "ScMn2Pd5", "space_group": "I4/mmm", "property": "plasma frequency and Fermi velocity", "method": {"name": "r²SCAN", "program": "The DFT code and BoltzTraP2 26.3.1", "known_error": "In our tests on 28 metals, its plasma frequencies missed the measured ones by 13% in the median and were mostly too high, most of all in the magnets Fe and FeSn, at 1.7 and 2.6 times the measured."}, "notes": ["BoltzTraP2 interpolated the bands from 225 irreducible k-points. The sums over the Fermi surface are at 300 K, without spin–orbit coupling. The plasma frequency is Drude's, unscreened. All electrons are taken to have one mean free path λ, which isn't calculated. Correlations that make electrons heavier are left out.", "These are the figures of the magnetic order that is given, and can change much with that order.", "The remaining notes are on the crystal's structure and ground state.", "r²SCAN can give a metal moments that are too large, or that the real one lacks, and can choose the wrong order."], "values": {"plasma_frequency_eV": 3.71, "rms_fermi_velocity_1e5_m_per_s": 4.96, "resistivity_times_mean_free_path_1e-16_ohm_m2": 20.9, "lowest_plasma_frequency_eV": 3.67, "highest_plasma_frequency_eV": 3.73, "resistivity_times_mean_free_path_along_best_axis_1e-16_ohm_m2": 19.9, "resistivity_times_mean_free_path_along_worst_axis_1e-16_ohm_m2": 23.1}, "structure": {"cell": {"a": 4.027, "c": 15.065}, "sites": [["Sc", "2a", 0, 0, 0], ["Mn", "4e", 0, 0, 0.2511], ["Pd", "2b", 0, 0, 0.5], ["Pd", "8g", 0, 0.5, 0.1318]], "relaxed_in": "r²SCAN", "starting_structure": "a calculated one from the Alexandria database"}, "ground_state": {"method": "r²SCAN", "program": "dft", "energy_above_hull_meV_per_atom": 23, "magnetic_order": "antiferromagnetic"}, "notes_on_the_results": {"notes": ["The plasma frequency is 3.73 eV in the ab plane and 3.67 along c, with a root mean square of 3.71. On their own k-mesh, these sums have 0.33 states per eV and atom at the Fermi level.", "The resistivity times λ is 19.9 × 10⁻¹⁶ Ω m² in the ab plane and 23.1 along c, with a harmonic mean of 20.9."]}, "run_times": {"this_property": ["r²SCAN single point with band energies, 7 runs (16 atoms, 392 k-points, spin-polarised): from 28 s (bands at 44 k-points) to 69 s (bands at 160 k-points) on 16 vCPUs (AMD EPYC), summing to 5.9 min.", "BoltzTraP2, band interpolation and Boltzmann transport, 3 runs (16 atoms, 18 bands): from 9 s (44 irreducible k-points) to 10 s (225 irreducible k-points) on 4 vCPUs (Intel Xeon), summing to 28 s.", "Together these used 96 vCPU-minutes."]}}